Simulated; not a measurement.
{"formula": "Au3In2", "space_group": "P-3m1", "property": "electric field gradients and quadrupole couplings", "method": {"name": "r²SCAN", "program": "dft", "known_error": "These runs use's own PAW data, which differ from the ground state's."}, "notes": ["The gradients are for atoms at rest. Vzz is the tensor's principal value of largest size. A coupling is the size of eQVzz/h, for the isotope's tabulated quadrupole moment Q (Stone, IAEA, INDC(NDS)-0833, 2021). A site's number counts its element's sites in the structure's order.", "Spin–orbit coupling is left out, which can move the gradients at and beside Au and In. In our tests it moved some heavy elements' by next to nothing, and Bi's in Bi₂Se₃ by over half.", "The remaining notes are on the crystal's structure and ground state.", "A crystal with this formula and space group has been made, but this one began from another, predicted structure, and needn't have the same arrangement of atoms."], "caution": "Some of these results are doubtful; see the notes after them.", "structure": {"cell": {"a": 4.62, "c": 5.735}, "sites": [["Au", "1a", 0, 0, 0], ["Au", "2d", "1/3", "2/3", 0.194], ["In", "2d", "1/3", "2/3", 0.6787]], "relaxed_in": "r²SCAN", "starting_structure": "a calculated one from the Materials Project"}, "values": {"sites": {"Au1": {"Vzz_1e21_V_per_m2": 14.5, "asymmetry": 0.0, "Vzz_axis": "along c", "isotope": "197Au", "quadrupole_coupling_size_MHz": 192, "highest_NQR_line_MHz": 96.2}, "Au2": {"Vzz_1e21_V_per_m2": 5.41, "asymmetry": 0.0, "Vzz_axis": "along c (towards a neighbouring In)", "isotope": "197Au", "quadrupole_coupling_size_MHz": 71.5, "highest_NQR_line_MHz": 35.8}, "In": {"Vzz_1e21_V_per_m2": -2.63, "asymmetry": 0.0, "isotope": "115In", "quadrupole_coupling_size_MHz": 49.0, "highest_NQR_line_MHz": 8.17}}}, "ground_state": {"method": "r²SCAN", "program": "dft", "energy_above_hull_meV_per_atom": 7, "magnetic_order": "none"}, "notes_on_the_results": {"notes": ["At Au2, a coarser mesh of k-points changes the gradient by 5%.", "By Löwdin's projections in the DFT code, Au1's d orbitals hold 9.74 electrons, and dxy + dx²−y² − (dxz + dyz)/2 − dz² is −0.03, with z along the axis of Vzz; Au2's d orbitals hold 9.65 electrons, and dxy + dx²−y² − (dxz + dyz)/2 − dz² is +0.01, with z along the axis of Vzz. These counts move charge from anions to cations, so they compare only between sites with like neighbours, and to about 0.03 electron. A positive imbalance makes Vzz more positive, but uneven p orbitals, which aren't counted, often outweigh it.", "The gradient at Au1 and Au2 is less sure than the known error says. Those of linear gold(I) were 11 to 38% too small, and those of square-planar gold(III) up to 1.9 mm/s off, most of all where the measured one is near zero.", "At In, a coarser mesh of k-points may change the gradient by up to a quarter, or by 0.04 × 10²¹ V/m² where it is small.", "The remaining notes are on the crystal's structure and ground state.", "The crystal's relaxation moved far from the starting structure."]}, "run_times": {"this_property": ["r²SCAN single point with electric field gradients (5 atoms, 3,888 k-points): 68 s on 4 vCPUs (Intel Xeon).", "r²SCAN single point with electric field gradients on a coarser k-mesh as a check (5 atoms, 2,112 k-points): 45 s on 4 vCPUs (Intel Xeon).", "r²SCAN single point (5 atoms, 972 k-points): 19 s on 4 vCPUs (AMD EPYC).", "Together these used 8.8 vCPU-minutes."]}}